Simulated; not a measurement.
{"formula": "Tb2Ni2Sn", "space_group": "P4/mbm", "property": "optical response and colour of a metal", "method": {"name": "r²SCAN", "program": "our DFT code", "known_error": "In our tests on 21 metals, its reflectance near 633 nm missed the measured one by 4 percentage points in the median, but by 19 to 28 in copper, TiN and AuAl₂, and in an earlier test by 38 in VN."}, "notes": ["The spectrum is that of independent particles, without local fields or spin–orbit coupling. The free electrons' damping isn't calculated, but taken as 0.1 eV. The transitions between bands are smeared by 0.1 eV, and their lifetimes, which would smooth peaks and dips, are left out.", "A reflectance is a flat surface's at normal incidence, and the colour is that of its mirror reflection in daylight. They and ε are means over polarisations. The film is free-standing and has that mean ε, and the sunlight is AM1.5G. The sphere is far smaller than the wavelength, and a value for a range is a mean over photon energy.", "The 4f electrons of Tb are held in the core, so every transition from or to them is missing.", "The lowest plasmon is taken as the first energy at which ε₁ rises through zero with an ε₂ under 2, or under 5 if that zero is sharp. The strongest peak of energy loss can lie far higher. Over 8 eV ε₁ often grazes zero, so the plasmon can be many eV wide, and another zero could have counted. Its energy hasn't been tested against measurement.", "The remaining notes are on the crystal's structure and ground state.", "A real form can lie above another if it is made at high pressure or temperature. DFT can also misrank two forms, as r²SCAN puts rutile above anatase, and hcp Co above bcc.", "Tb is calculated as trivalent, with its 4f electrons held in the core, so their moment and levels are left out. Its PAW file is pslibrary's, regenerated with an added f projector that was set by agreement with VASP.", "The ground state's values with spin–orbit coupling are our DFT code's without it, plus the changes that VASP finds in r²SCAN, since our DFT code can't add it with our PAW files that hold 4f electrons in the core."], "caution": "The crystal's structure or ground state is in some doubt; see the notes after the results.", "structure": {"cell": {"a": 7.328, "c": 3.673}, "sites": [["Tb", "4g", 0.1758, 0.6758, 0], ["Ni", "4h", 0.381, 0.881, 0.5], ["Sn", "2b", 0, 0, 0.5]], "relaxed_in": "r²SCAN", "starting_structure": "a calculated one from the Materials Project"}, "values": {"unscreened_plasma_energy_of_free_electrons_eV": 4.02, "least_unscreened_plasma_energy_over_polarisations_eV": 3.32, "polarisation_of_plasmon_and_onset": "along c", "lowest_plasmon_eV": 14.84, "interband_onset_eV": null, "reflectance_percent": {"450 nm": 55, "550 nm": 52, "633 nm": 57, "650 nm": 57}, "permittivity_at_633_nm": {"ε1": -3.1, "ε2": 19}, "interband_ε2": {"0.5 eV": 58, "0.75 eV": 56, "1 eV": 28, "1.25 eV": 27, "1.5 eV": 28, "2 eV": 18, "3 eV": 13, "5 eV": 6.8}, "plasmonic_quality_−ε1/ε2_at_633_nm": 0.16, "colour_CIELAB": {"L*": 78, "a*": 2, "b*": 0, "C*": 2}, "sunlight_absorbed_by_an_opaque_piece_percent": 41, "daylight_through_a_10_nm_film_percent": 25, "width_of_hyperbolic_range_eV": 0.0, "absorption_of_a_small_sphere_in_water_um2_per_um3": {"400 to 700 nm": 16, "700 to 1350 nm": 5.2}, "mean_interband_ε2_from_800_to_2500_nm": 39}, "ground_state": {"method": "r²SCAN", "program": "our DFT code", "energy_above_hull_meV_per_atom": 21, "magnetic_order_without_4f_moments": "none"}, "notes_on_the_results": {"notes": ["The free electrons' plasma energy is 4.02 eV (3.3 across c and 5.1 along c). The plasmon is given for light polarised along c, where the crystal conducts best. That polarisation's ε₁ first rises through zero at 4.36 eV, but with an ε₂ of 8.4 that is too damped to count as a plasmon. The lowest zero that is sharp, or has little loss, is the plasmon at 14.84 eV.", "For light polarised along c, the ε₂ of the transitions between bands is already over 1 at 0.3 eV, the lowest energy that is looked at, so no onset is given. A clear window, in which it stays under 1 just above the plasmon, is looked for only where the plasmon lies under 5 eV.", "At 633 nm, depending on the polarisation, it reflects 56% across c and 58% along c, a contrast of 2 points.", "The absorption of a small sphere of it in water has no strong, clear peak between 0.5 and 5 eV, but rises to 77 μm² per μm³ by 5 eV. The sphere's plasmon needs ε₁ near −3.5 and a small ε₂.", "From 1.20 eV to 1.52 eV, ε₁ is negative for one polarisation and positive for another, and that is the widest of several such stretches. But to count as hyperbolic it has to be larger in size than ε₂ in both, and no such range is 0.05 eV wide. Within that stretch it comes nearest at 1.36 eV, where ε is 3.7 + 28i across c and −6.3 + 31i along c.", "The remaining notes are on the crystal's structure and ground state.", "Another structure of this formula, one from the Materials Project in space group Immm, lies 8 meV per atom below the crystal."]}, "run_times": {"this_property": ["Our DFT code, r²SCAN single point with independent-particle optics (10 atoms, 300 k-points, 98 empty bands): 30 min on 4 vCPUs (AMD EPYC)."]}}